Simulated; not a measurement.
{"formula": "C5H9LuN2O8", "space_group": "C222_1", "property": "Pockels effect", "method": {"name": "r²SCAN perturbation theory for χ⁽²⁾, the Raman tensors and the Born charges, and r²SCAN+rVV10 finite displacements for the vibrations at Γ, in a clamped cell at 0 K and at low optical frequency", "program": "The DFT code, with our own scripts for combining those by Veithen, Gonze and Ghosez's formula", "known_error": "The error of these figures isn't known, since our tests against measurement counted no such run."}, "notes": ["The groups that contain hydrogen are held in one orientation here. In a real crystal such groups often turn or are disordered, which can average their share of the effect away.", "The remaining notes are on the crystal's structure and ground state.", "The gap in r²SCAN+rVV10 is typically 20 to 30% too narrow, by our tests."], "values": {"largest_r_pm_per_V": null, "largest_n3r_pm_per_V": null, "largest_n3r_over_the_permittivity_along_the_field_pm_per_V": null}, "structure": {"cell": {"a": 6.561, "b": 18.155, "c": 8.287}, "sites": [["N", "8c", 0.1417, 0.0603, 0.1662], ["H", "4a", 0.747, 0, 0], ["H", "4b", 0, 0.1537, 0.25], ["H", "4b", 0, 0.8111, 0.25], ["H", "8c", 0.1605, 0.0046, 0.1724], ["H", "8c", 0.2093, 0.2088, 0.4417], ["H", "8c", 0.2396, 0.0915, 0.0994], ["Lu", "4b", 0, 0.3567, 0.25], ["C", "4a", 0.5788, 0, 0], ["C", "4b", 0, 0.0937, 0.25], ["C", "4b", 0, 0.8717, 0.25], ["C", "8c", 0.2343, 0.2554, 0.5251], ["O", "8c", 0.013, 0.4491, 0.4284], ["O", "8c", 0.1669, 0.096, 0.7275], ["O", "8c", 0.173, 0.3178, 0.4816], ["O", "8c", 0.177, 0.257, 0.1565]], "relaxed_in": "r²SCAN+rVV10", "starting_structure": "a measured one from the Crystallography Open Database"}, "ground_state": {"method": "r²SCAN+rVV10", "program": "dft", "energy_above_hull_meV_per_atom": 121, "magnetic_order": "none"}, "notes_on_the_results": {"notes": ["This run failed a check, so its figures are only in these notes, as calculated, and aren't given as values. The polar vibrations' springs are so weak, above all that of the one at 79 cm⁻¹, that an error of 0.06 eV/Å² in the force constants could change the result by more than a quarter. That vibration's kinetic energy is 34% N, 31% O, 23% C and 12% H.", "The electrons' response keeps r²SCAN's own gap, which is about 5.1 eV on its k-mesh, though a mesh can miss the band edges. The cell is clamped, as above its acoustic resonances, so the part that a piezoelectric strain adds is left out.", "r in pm/V, with its electrons' and its ions' parts in brackets, and x, y and z along a, b and c: r₆₃ = −2.96 (−0.18, −2.78), r₄₁ = +0.42 (−0.19, +0.61), r₅₂ = −0.28 (−0.20, −0.08), and symmetry gives the rest.", "The largest coefficient for any polarisation of the light and direction of the field is 2.96 pm/V, for light polarised at θ = 90° from z and φ = 45° from x, and a field along c. The clamped permittivity along that field is 5.55.", "Of that coefficient, taken as positive, the electrons give +0.18 pm/V and the ions +2.78. The ions' largest parts come from the vibrations at 79 cm⁻¹ (+1.01 pm/V, with its kinetic energy 34% on N, 31% on O, 23% on C and 12% on H) and 85 cm⁻¹ (+0.49 pm/V, with 59% on O, 19% on C and 15% on Lu). An assumed error of 0.06 eV/Å² in the force constants could change the largest r by about 1.16 pm/V.", "The electrons' refractive index n at low frequency is 1.588 for light polarised along a, 1.625 along b and 1.554 along c. A field E changes the refractive index n by −n³rE/2.", "The product n³r reaches 12.3 pm/V, for about the same light and field as r.", "The ratio of n³r to the clamped permittivity along the field reaches 2.21 pm/V, for about the same light and field as r."]}, "run_times": {"this_property": ["r²SCAN DFPT Raman tensors and χ⁽²⁾ with their ground state (50 atoms, 6 k-points, 24-point k-mesh for the density and further k-points of its own for the field's response): 3.2 min on 16 vCPUs (Intel Xeon).", "r²SCAN+rVV10 finite-difference Γ-point phonons with their ground state (50 atoms, 24 k-points): 12 min on 16 vCPUs (Intel Xeon).", "r²SCAN DFPT permittivity and Born charges with their ground state (50 atoms, 24 k-points, further k-points of its own for the field's response): 34 s on 16 vCPUs (Intel Xeon).", "Together these used 4.2 vCPU-hours."]}}